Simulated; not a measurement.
{"formula": "Mn3Ge", "space_group": "Pmmn", "property": "shifts of the vibrations at Γ with pressure", "method": {"name": "harmonic modes at Γ, from force constants by displacements in r²SCAN, in cells with 2% less and more volume, with the shape and atoms relaxed, in the same magnetic order", "program": "The DFT code, with our own scripts for the modes and their slopes", "known_error": "In our only test on a metal, Sb, the slope was nearly twice the measured one, while in 14 insulators without moments, half of 62 measured slopes, all under 10 cm⁻¹ per GPa, were met within 0.4."}, "notes": ["A Grüneisen parameter is −d ln ν/d ln V, and a slope is that times the frequency over the bulk modulus, both at zero pressure and 0 K.", "In our tests, two codes' Grüneisen parameters differed by up to 0.15 for lines above 170 cm⁻¹, and mostly by up to 0.4 for those from 90 to 150, and none under 90 was compared. For a line near 90 cm⁻¹ that pressure softens fast, they were −5.9 and −4.4.", "In our tests on 20 non-magnetic metals in r²SCAN, 1.5 times the k-points along each axis changed the highest line's Grüneisen parameter by 3% or less in 18, and by 10 and 14% in the other two.", "The k-points can move a metal's low modes far: in our tests a denser mesh raised one by half in one metal, and made a large imaginary one real in another.", "The remaining notes are on the crystal's structure and ground state.", "r²SCAN can give a metal moments that are too large, or that the real one lacks, and can choose the wrong order.", "r²SCAN's large moments on Mn made several metals' volumes over 5% too large in our tests."], "caution": "Some of these results are doubtful; see the notes after them.", "structure": {"origin_choice": 2, "cell": {"a": 4.453, "b": 5.31, "c": 4.614}, "sites": [["Mn", "2a", 0.25, 0.25, 0.174], ["Mn", "4e", 0.25, 0.5011, 0.6777], ["Ge", "2b", 0.25, 0.75, 0.186]], "relaxed_in": "r²SCAN", "starting_structure": "a guess, made by putting other elements into a known structure and scaling its cell"}, "values": {"highest_mode_slope_cm-1_per_GPa": 5.5, "highest_mode_gruneisen_parameter": 1.49, "least_gruneisen_parameter_of_modes_from_50_cm-1": -0.2, "modes": [{"frequency_cm-1": 99, "symmetry": "B3g", "allowed_in": "Raman", "gruneisen_parameter": -0.2, "slope_cm-1_per_GPa": -0.2, "kinetic_energy_and_motion": "Mn 97%"}, {"frequency_cm-1": 114, "symmetry": "Ag", "allowed_in": "Raman", "gruneisen_parameter": 1.7, "slope_cm-1_per_GPa": 2.8, "kinetic_energy_and_motion": "Mn 73%, Ge 27%"}, {"frequency_cm-1": 122, "symmetry": "B3g", "allowed_in": "Raman", "gruneisen_parameter": 0.0, "slope_cm-1_per_GPa": 0.0, "kinetic_energy_and_motion": "Mn 58%, Ge 42%"}, {"frequency_cm-1": 123, "symmetry": "B2g", "allowed_in": "Raman", "gruneisen_parameter": 2.1, "slope_cm-1_per_GPa": 3.7, "kinetic_energy_and_motion": "Mn 63%, Ge 37%"}, {"frequency_cm-1": 151, "symmetry": "B2g", "allowed_in": "Raman", "gruneisen_parameter": 1.1, "slope_cm-1_per_GPa": 2.4, "kinetic_energy_and_motion": "Mn 57%, Ge 43%"}, {"frequency_cm-1": 162, "symmetry": "Ag", "allowed_in": "Raman", "gruneisen_parameter": 1.7, "slope_cm-1_per_GPa": 3.8, "kinetic_energy_and_motion": "Mn 50%, Ge 50%"}, {"frequency_cm-1": 164, "symmetry": "B2u", "allowed_in": "infrared", "gruneisen_parameter": 1.2, "slope_cm-1_per_GPa": 2.9, "kinetic_energy_and_motion": "Mn 86%"}, {"frequency_cm-1": 169, "symmetry": "Au", "allowed_in": "neither Raman nor infrared", "gruneisen_parameter": 1.8, "slope_cm-1_per_GPa": 4.3, "kinetic_energy_and_motion": "Mn 100%"}, {"frequency_cm-1": 174, "symmetry": "B2u", "allowed_in": "infrared", "gruneisen_parameter": 1.91, "slope_cm-1_per_GPa": 4.7, "kinetic_energy_and_motion": "Mn 95%"}, {"frequency_cm-1": 184, "symmetry": "B1u", "allowed_in": "infrared", "gruneisen_parameter": 1.28, "slope_cm-1_per_GPa": 3.3, "kinetic_energy_and_motion": "Mn 53%, Ge 47%; stretches Mn–Ge"}, {"frequency_cm-1": 188, "symmetry": "B3u", "allowed_in": "infrared", "gruneisen_parameter": 1.78, "slope_cm-1_per_GPa": 4.7, "kinetic_energy_and_motion": "Ge 61%, Mn 39%; stretches Mn–Ge"}, {"frequency_cm-1": 189, "symmetry": "B3g", "allowed_in": "Raman", "gruneisen_parameter": 1.02, "slope_cm-1_per_GPa": 2.7, "kinetic_energy_and_motion": "Mn 81%, Ge 19%"}, {"frequency_cm-1": 205, "symmetry": "B3u", "allowed_in": "infrared", "gruneisen_parameter": 1.34, "slope_cm-1_per_GPa": 3.9, "kinetic_energy_and_motion": "Mn 92%"}, {"frequency_cm-1": 223, "symmetry": "B1g", "allowed_in": "Raman", "gruneisen_parameter": 1.38, "slope_cm-1_per_GPa": 4.4, "kinetic_energy_and_motion": "Mn 100%"}, {"frequency_cm-1": 228, "symmetry": "B1u", "allowed_in": "infrared", "gruneisen_parameter": 1.55, "slope_cm-1_per_GPa": 5.0, "kinetic_energy_and_motion": "Mn 83%, Ge 17%"}, {"frequency_cm-1": 228, "symmetry": "B2u", "allowed_in": "infrared", "gruneisen_parameter": 2.06, "slope_cm-1_per_GPa": 6.6, "kinetic_energy_and_motion": "Ge 51%, Mn 49%; stretches Mn–Ge"}, {"frequency_cm-1": 237, "symmetry": "Ag", "allowed_in": "Raman", "gruneisen_parameter": 0.8, "slope_cm-1_per_GPa": 2.7, "kinetic_energy_and_motion": "Mn 98%"}, {"frequency_cm-1": 238, "symmetry": "B3g", "allowed_in": "Raman", "gruneisen_parameter": 1.86, "slope_cm-1_per_GPa": 6.2, "kinetic_energy_and_motion": "Mn 64%, Ge 36%; stretches Mn–Ge"}, {"frequency_cm-1": 251, "symmetry": "B1u", "allowed_in": "infrared", "gruneisen_parameter": 0.96, "slope_cm-1_per_GPa": 3.4, "kinetic_energy_and_motion": "Mn 94%"}, {"frequency_cm-1": 255, "symmetry": "Ag", "allowed_in": "Raman", "gruneisen_parameter": 1.59, "slope_cm-1_per_GPa": 5.7, "kinetic_energy_and_motion": "Mn 79%, Ge 21%; stretches Mn–Ge"}, {"frequency_cm-1": 260, "symmetry": "B2g", "allowed_in": "Raman", "gruneisen_parameter": 1.49, "slope_cm-1_per_GPa": 5.5, "kinetic_energy_and_motion": "Mn 80%, Ge 20%; stretches Mn–Ge"}], "bulk_modulus_GPa": 71, "percent_change_of_axes_for_1_percent_of_volume": {"a": 0.31, "b": 0.35, "c": 0.34}}, "measured": ["Measured on Mn3Ge (hexagonal kagome, antiferromagnetic, P63/mmc): bulk modulus 65.9 GPa (single crystal, 300 K, resonant ultrasound spectroscopy).", "Measured on Mn3Ge (hexagonal, P63/mmc): bulk modulus 66 GPa (resonant ultrasound spectroscopy)."], "ground_state": {"method": "r²SCAN", "program": "dft", "energy_above_hull_meV_per_atom": 24, "magnetic_order": "ferrimagnetic"}, "notes_on_the_results": {"notes": ["If it's really a metal, free electrons largely hide the infrared lines.", "A separate calculation of its harmonic spectrum, by frozen waves, found no imaginary mode at its own wavevectors.", "The remaining notes are on the crystal's structure and ground state.", "Another structure of this formula, one from our own calculations in space group I4/mmm, lies 17 meV per atom below the crystal."]}, "run_times": {"this_property": ["r²SCAN relaxation in a fixed cell, 8 runs (8 atoms, 784 k-points, spin-polarised): from 18 s (2 steps) to 34 s (3 steps) on 16 vCPUs (AMD EPYC), summing to 4.0 min.", "r²SCAN finite-difference Γ-point phonons with their ground state, 3 runs (8 atoms, 784 k-points, spin-polarised): 4.0 to 6.5 min each on 16 vCPUs, summing to 15 min.", "Together these used 5.0 vCPU-hours."]}}